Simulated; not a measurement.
{"formula": "Gd2Zr2O7", "space_group": "C2/m", "property": "refractive index and optical absorption", "method": {"name": "r²SCAN by independent particles, moved to HSE06's gap, without excitons, local fields, phonons or spin–orbit coupling", "program": "dft", "known_error": "We have no test on magnets, and in our tests on 54 other crystals with direct gaps over 1.2 eV, it missed the refractive index measured below the gap by 3% on average."}, "notes": ["In a magnet one shift for all transitions is crude, and those within an ion's own shell, which colour many such crystals, are missing. r²SCAN misplaces the f levels of Gd, so the transitions from or to them are unreliable.", "The remaining notes are on the crystal's structure and ground state.", "The gap in r²SCAN is typically 20 to 30% too narrow, by our tests.", "r²SCAN can choose the wrong magnetic order, or give one to a crystal that really has none."], "caution": "The crystal's structure or ground state is in some doubt; see the notes after the results.", "values": {"refractive_index_at_long_wavelengths": 1.87, "electronic_permittivity": 3.49, "refractive_index_at_589_nm": 1.9, "refractive_index_at_589_nm_by_polarisation": {"perpendicular to the ab plane": 1.88, "along b": 1.9, "along a": 1.92}, "birefringence_at_long_wavelengths": 0.034, "birefringence_at_589_nm": 0.036, "abbe_number": 42, "onset_of_direct_absorption_at_1_per_μm_eV": 6.21, "onset_above_band_gap_eV": 0.43, "onset_of_direct_absorption_at_10_per_μm_eV": 6.44, "direct_absorption_at_589_nm_per_μm": 0, "efficiency_of_an_ideal_solar_cell_0.5_μm_thick_by_direct_absorption_percent": 0.0}, "structure": {"cell": {"a": 7.002, "b": 9.578, "c": 5.59, "beta": 99.97}, "sites": [["Gd", "4g", 0, 0.3083, 0], ["Zr", "4i", 0.256, 0, 0.4012], ["O", "2c", 0, 0, 0.5], ["O", "4i", 0.4423, 0, 0.7279], ["O", "8j", 0.2327, 0.1719, 0.2023]], "relaxed_in": "r²SCAN", "starting_structure": "a calculated one from the Alexandria database"}, "ground_state": {"method": "r²SCAN", "program": "dft", "energy_above_hull_meV_per_atom": 117, "magnetic_order": "antiferromagnetic"}, "notes_on_the_results": {"notes": ["Every transition is moved up by 1.10 eV, which makes the least direct gap 5.88 eV, as in HSE06. The band gap in HSE06 is 5.79 eV, and without phonons nothing is absorbed between the two.", "The transition across r²SCAN's least direct gap, at Γ, is weak: its Kane energy 2|p|²/m is 0.47 eV, as a mean over polarisations. The first transition at that point whose mean Kane energy is 1 eV or more lies 1.34 eV higher.", "Direct absorption that is under 1 per μm, but can still matter in a thick piece, begins at the least direct gap of 5.88 eV.", "Some polarisation reaches 1 per μm at 5.96 eV, and at 6.36 eV all of them do, a spread of 0.40 eV. The first polarisation lies at 36° from a and the last at 50° from c, 86° apart.", "Up to 13 eV, the mean ε₂, smoothed, has peaks of 5.3 at 9.3 eV and 5.3 at 10.4 eV.", "The onsets share the error of HSE06's gap. In our tests on crystals other than halides to which it gave 4 to 6 eV, HSE06 missed 14 measured band gaps by 0.4 eV on average, nearly always too narrow, and 28 edges of absorption by as much, either way.", "The remaining notes are on the crystal's structure and ground state.", "Another structure of this formula, one from the Materials Project in space group Fd-3m, lies 99 meV per atom below the crystal."]}, "run_times": {"this_property": ["HSE06 single point with band energies (11 atoms, 30 k-points, bands at 5 k-points, spin-polarised): 38 s on 16 vCPUs (AMD EPYC).", "r²SCAN single point with independent-particle optics, 2 runs (11 atoms, 240 k-points, spin-polarised): 62 s (1 k-point for the optics, 58 empty bands) and 7.4 min (72 empty bands) on 16 vCPUs (AMD EPYC).", "Together these used 2.4 vCPU-hours."]}}